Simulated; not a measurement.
{"formula": "Ca3La3(BO3)5", "space_group": "P6_3mc", "property": "spin–orbit splittings at the band edges", "method": {"name": "r²SCAN with spin–orbit coupling", "program": "dft", "known_error": "In our tests on 11 semiconductors with no atom heavier than tellurium, r²SCAN's split-off energies were typically 5% under the measured ones (in Carrier and Wei, arXiv:cond-mat/0403409), while its gaps are usually too narrow, and its spin splittings have had only one test against measurement (Sakano et al., arXiv:1205.3005)."}, "notes": ["The bands, and so the gap, were made self-consistent with spin–orbit coupling, with no atom moved.", "The remaining notes are on the crystal's structure and ground state.", "The gap in r²SCAN is typically 20 to 30% too narrow, by our tests."], "structure": {"cell": {"a": 10.52, "c": 6.393}, "sites": [["Ca", "6c", 0.473, 0.527, 0], ["La", "6c", 0.1563, 0.8437, 0.3202], ["B", "2a", 0, 0, 0.4852], ["B", "2b", "1/3", "2/3", 0.3355], ["B", "6c", 0.1989, 0.8011, 0.7863], ["O", "6c", 0.0754, 0.9246, 0.9786], ["O", "6c", 0.2265, 0.7735, 0.9839], ["O", "6c", 0.4096, 0.5904, 0.3351], ["O", "12d", 0.0724, 0.3738, 0.685]], "relaxed_in": "r²SCAN", "starting_structure": "a measured one from the Crystallography Open Database"}, "values": {"r²SCAN_gap_without_the_coupling_eV": 4.98, "r²SCAN_gap_with_the_coupling_eV": 4.92, "valence_top_at": "Γ", "conduction_bottom_at": "H", "valence_spin_splitting_meV": 0, "valence_spin_splitting_coefficient_α_eV_Å": "under 0.05", "conduction_spin_splitting_meV": 0}, "ground_state": {"method": "r²SCAN", "program": "dft", "energy_above_hull_meV_per_atom": 0, "magnetic_order": "none"}, "notes_on_the_results": {"notes": ["Without the coupling, neither edge is a threefold level that lies clear of the other bands, so no split-off energy is given.", "Spins at the valence edge: the band's two branches lie within 1 meV of each other. Near Γ they have no splitting that is linear in k, or one with a coefficient under 0.05 eV Å.", "Spins at the conduction edge: the band's two branches lie within 1 meV of each other. The edge is a valley away from the k-points at which time reversal makes them meet, so it has no linear coefficient."]}, "run_times": {"this_property": ["r²SCAN+SOC single point with band energies (52 atoms, 36 k-points, with a search for the band edges over many further k-points): 3.5 min on 16 vCPUs (AMD EPYC)."]}}